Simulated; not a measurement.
{"material": "amorphous SiO₂/largely crystalline HfO₂ with an oxide layer of 75% Al and 25% Sn", "family": "dipole layers between amorphous silica and largely crystalline hafnia", "design": {"dopant": "Sn", "codopant": "Al", "share": 75}, "added_cations_1e14_per_cm2": {"Al": 5.44, "Sn": 1.81}, "method": "Learned potentials made this structure. NEP89 quenched the two films, and PET-MAD relaxed them, and then, with every mass set to 25 u, melted the middle of the stack at 5000 K, held it at 3200 K for 4.5 ps, cooled it to 1400 K in 9 ps and then to 100 K, and relaxed it. r²SCAN at 500 eV (PAW, Γ point, dipole correction) then relaxed it for up to 12 steps, towards 0.12 eV/Å. Atoms tagged 0 stayed where the potentials put them, and those tagged 2 moved as one body. The undoped stacks' and crystalline oxides' values were calculated beforehand in the DFT code, with the same PAW files. A threshold shift is the vacuum step of a blank, which is the same stack with a layer of HfO₂, less this stack's.", "check_against_measurements": "This method missed its check: for six elements, differences between mean shifts were 0.32 V off, where 0.25 was allowed and predicting no change gives 0.44. That supports a large change's direction, and not its size. The other quantities are unchecked. Measured with Al alone, in other stacks: +40 mV for each 10¹⁴/cm² (Suarez-Segovia et al., IEEE Electron Device Letters), and +0.12 V for 0.56 nm of its oxide (Zheng et al., IEEE Transactions on Electron Devices, 2022). No measured shift was compared for Sn.", "limits": "There is no silicon channel, gate metal or fixed charge, and the layer was put at the interface by hand. The potentials have no explicit long-range electrostatics. PET-MAD's energies favour large dipoles more than r²SCAN's do, so it probably exaggerates differences between layers. The slab's free faces can set its gap. The melt's height is fixed by an assumed volume for each oxide, which the added thickness mostly repeats.", "note": "This is one small glass. Its step scatters from glass to glass by 0.6 to 1.2 V, depending on the layer, so only the mean of many is a prediction. A state's shares are as the DFT code divides it among the atoms, and another division would give other shares.", "zero_of_the_shifts": "The blank only adds HfO₂ to HfO₂, which should shift nothing, yet its vacuum step lies 0.26 ± 0.05 V from that of the stack with no layer, for an unknown cause. So the zero of these shifts is unsure by about that much, and those from the blank were mostly more negative than the measured ones. This layer's mean shift is negative from the blank and positive from the stack with no layer, so the calculation doesn't show which way it moves a threshold.", "threshold_shift_of_all_cells_V": {"mean": -0.05, "standard_error": 0.076, "cells": 117, "mean_from_the_stack_with_no_layer": 0.253}, "r2SCAN": {"vacuum_step_hafnia_less_silica_eV": -2.29, "slab_gap_eV": 2.698, "highest_filled_state_shares": {"O": 0.95, "Si": 0.02, "Hf": 0.0, "Al": 0.0, "Sn": 0.03}, "lowest_empty_state_shares": {"O": 0.56, "Si": 0.01, "Hf": 0.11, "Al": 0.04, "Sn": 0.29}, "threshold_shift_V": 1.493, "largest_force_left_eV_per_angstrom": 0.106, "dopants": {"Al": {"effective_coordination_number": 4.12, "oxygen_bond_angstrom": 1.797, "share_of_its_oxygens_on_Si": 0.29, "share_of_its_oxygens_on_Hf": 0.62}, "Sn": {"effective_coordination_number": 4.81, "oxygen_bond_angstrom": 2.031, "share_of_its_oxygens_on_Si": 0.3, "share_of_its_oxygens_on_Hf": 0.4}}, "Si_O_Si_bridges": 40, "oxygens_on_one_Si": 16, "O_O_bonds": 0}, "structure_from_the_learned_potentials": {"cell_angstrom": [10.5, 10.5, 29.0], "elements": "O Si O O Si O O O Si O O O Si Si O O Si O O Si Si Si O O O O O O O Si Si O O Si O Si Si O Si O O O O O O O Si O O Si O Si O Si O Si O O O Si O O O Si O O Si Si O O O O O O Hf O O Hf O Hf O Hf O O Hf O O O O O O Hf O O Hf Hf O O Hf O Hf O O O O O O Hf Hf Hf O Hf O Hf Hf O Hf O O O O Hf O O O Hf Hf O O Hf O O O Hf O O Hf O O O Hf O O O Al Sn O Al O O O O Al Al O O O O O O O O Al Al Sn", "tags": "111010011110011110000000011011011100110100001000111110100110100100001011222122221211212122112121111122112111112221121122112212211222121112221221111111111111111111111", "positions_angstrom": [[10.399, 8.291, 12.52], [9.024, 8.936, 11.873], [6.004, 6.195, 9.332], [5.727, 4.44, 7.533], [4.18, 8.417, 11.823], [9.86, 3.636, 6.133], [4.069, 10.345, 7.872], [5.895, 1.428, 8.885], [0.456, 1.459, 18.859], [6.807, 3.739, 9.82], [5.119, 9.746, 11.892], [3.89, 1.062, 5.529], [5.192, 7.603, 6.317], [3.409, 1.305, 14.477], [0.088, 3.737, 12.446], [3.229, 5.749, 9.318], [1.609, 5.9, 9.464], [2.062, 2.992, 5.882], [9.553, 6.292, 6.291], [6.739, 4.906, 8.69], [4.602, 10.347, 6.326], [10.162, 10.208, 6.759], [0.714, 2.523, 8.069], [4.682, 3.587, 5.445], [3.867, 2.398, 7.788], [8.091, 7.922, 10.922], [0.951, 4.51, 9.939], [0.279, 1.008, 5.962], [8.64, 1.906, 9.45], [8.592, 8.731, 9.564], [3.622, 2.554, 6.168], [1.266, 7.02, 10.607], [2.584, 8.771, 12.072], [4.894, 0.847, 11.637], [6.201, 0.14, 6.494], [4.479, 6.776, 9.161], [1.362, 7.678, 12.08], [0.625, 1.941, 10.467], [4.22, 1.172, 8.814], [2.495, 3.511, 11.892], [7.399, 4.626, 5.557], [4.439, 8.884, 5.619], [8.222, 4.952, 8.004], [5.248, 6.187, 5.523], [3.82, 1.049, 10.371], [1.017, 6.368, 7.999], [5.783, 4.693, 5.94], [9.318, 7.638, 8.627], [3.124, 7.398, 15.57], [8.283, 4.094, 16.269], [9.242, 2.863, 15.892], [1.033, 3.399, 11.149], [2.084, 2.179, 14.546], [8.778, 4.847, 6.458], [4.138, 1.235, 13.033], [7.301, 9.563, 6.997], [8.658, 9.953, 6.218], [8.451, 5.384, 15.322], [4.665, 7.364, 12.946], [10.303, 7.266, 7.383], [4.561, 2.052, 15.411], [10.142, 0.188, 8.313], [4.367, 7.405, 7.688], [7.022, 2.114, 9.852], [7.586, 9.566, 8.599], [0.325, 8.695, 6.729], [10.347, 1.604, 9.08], [0.586, 2.57, 6.454], [6.737, 3.415, 16.285], [6.732, 8.081, 6.594], [9.483, 9.761, 10.52], [4.323, 7.887, 10.308], [8.807, 9.457, 21.54], [5.308, 6.734, 21.74], [1.808, 8.208, 23.126], [7.326, 8.261, 19.294], [3.55, 1.812, 23.549], [0.054, 0.372, 22.019], [5.301, 4.205, 21.543], [0.054, 5.621, 22.026], [9.399, 1.663, 18.319], [5.31, 8.208, 23.13], [3.686, 5.436, 19.932], [1.743, 6.641, 18.773], [7.056, 0.37, 22.027], [10.058, 8.164, 19.414], [7.053, 1.81, 23.554], [5.613, 9.197, 15.341], [0.058, 9.503, 23.493], [1.806, 6.734, 21.738], [8.688, 4.596, 17.822], [6.07, 1.294, 16.638], [1.804, 1.484, 21.734], [3.686, 8.1, 19.681], [8.802, 2.957, 23.13], [1.636, 8.569, 19.432], [3.777, 0.262, 19.89], [3.613, 4.778, 14.542], [5.319, 9.418, 19.425], [7.255, 5.435, 19.938], [1.802, 2.956, 23.127], [7.061, 9.504, 23.503], [6.339, 1.573, 11.324], [5.356, 5.283, 17.922], [3.557, 7.064, 23.549], [7.541, 0.099, 17.462], [0.946, 4.996, 15.21], [5.319, 3.909, 19.453], [8.651, 9.836, 19.14], [1.882, 4.465, 19.349], [0.054, 1.809, 23.55], [3.555, 5.621, 22.024], [8.806, 6.734, 21.739], [1.009, 9.543, 16.01], [8.822, 3.544, 19.53], [8.804, 1.487, 21.737], [8.677, 6.639, 19.143], [7.001, 2.854, 19.528], [3.56, 9.506, 23.501], [0.059, 7.062, 23.554], [0.211, 0.164, 19.855], [9.1, 0.936, 16.182], [5.313, 9.455, 21.544], [5.306, 1.483, 21.74], [1.797, 6.62, 13.253], [8.808, 8.208, 23.127], [7.055, 5.619, 22.028], [10.252, 5.342, 19.857], [3.002, 10.336, 15.252], [3.555, 0.37, 22.024], [7.045, 4.252, 23.504], [1.812, 9.455, 21.54], [0.273, 7.67, 15.548], [5.302, 2.958, 23.129], [6.94, 0.151, 19.957], [7.92, 8.121, 14.943], [3.712, 6.588, 18.224], [8.796, 4.207, 21.546], [7.059, 7.06, 23.555], [1.802, 4.205, 21.544], [4.631, 4.16, 16.26], [0.047, 4.252, 23.5], [3.55, 4.255, 23.501], [3.327, 2.99, 19.617], [9.133, 6.96, 15.576], [6.527, 7.528, 16.308], [10.12, 9.919, 17.36], [7.134, 9.633, 14.308], [0.469, 2.923, 19.587], [5.058, 8.098, 17.576], [10.433, 0.228, 14.938], [2.375, 9.027, 17.55], [4.0, 9.259, 16.389], [3.511, 1.485, 18.609], [7.362, 0.738, 15.066], [1.804, 1.299, 17.993], [8.339, 7.185, 17.202], [2.939, 4.718, 17.457], [4.862, 2.582, 17.836], [4.641, 0.097, 17.562], [8.097, 9.712, 12.896], [5.51, 6.05, 15.469], [1.581, 6.569, 15.008], [4.181, 6.47, 14.32], [1.674, 3.932, 13.711]]}, "structure_after_r2SCAN": {"cell_angstrom": [10.5, 10.5, 29.0], "elements": "O Si O O Si O O O Si O O O Si Si O O Si O O Si Si Si O O O O O O O Si Si O O Si O Si Si O Si O O O O O O O Si O O Si O Si O Si O Si O O O Si O O O Si O O Si Si O O O O O O Hf O O Hf O Hf O Hf O O Hf O O O O O O Hf O O Hf Hf O O Hf O Hf O O O O O O Hf Hf Hf O Hf O Hf Hf O Hf O O O O Hf O O O Hf Hf O O Hf O O O Hf O O Hf O O O Hf O O O Al Sn O Al O O O O Al Al O O O O O O O O Al Al Sn", "tags": "111010011110011110000000011011011100110100001000111110100110100100001011222122221211212122112121111122112111112221121122112212211222121112221221111111111111111111111", "positions_angstrom": [[10.441, 8.251, 12.53], [9.137, 8.984, 11.82], [5.997, 6.186, 9.353], [5.727, 4.44, 7.533], [4.19, 8.496, 11.731], [9.86, 3.636, 6.133], [4.069, 10.345, 7.872], [5.899, 1.431, 8.876], [0.824, 1.74, 18.577], [6.823, 3.74, 9.814], [5.132, 9.815, 11.851], [3.89, 1.062, 5.529], [5.192, 7.603, 6.317], [3.645, 1.481, 14.412], [0.153, 3.751, 12.457], [3.236, 5.746, 9.34], [1.615, 5.893, 9.453], [2.062, 2.992, 5.882], [9.553, 6.292, 6.291], [6.739, 4.906, 8.69], [4.602, 10.347, 6.326], [10.162, 10.208, 6.759], [0.714, 2.523, 8.069], [4.682, 3.587, 5.445], [3.867, 2.398, 7.788], [8.102, 8.012, 10.939], [0.945, 4.509, 9.925], [0.279, 1.008, 5.962], [8.654, 1.903, 9.434], [8.622, 8.748, 9.548], [3.622, 2.554, 6.168], [1.283, 7.006, 10.606], [2.592, 8.825, 12.024], [4.948, 0.909, 11.57], [6.201, 0.14, 6.494], [4.479, 6.776, 9.161], [1.417, 7.681, 12.057], [0.62, 1.94, 10.47], [4.22, 1.172, 8.814], [2.534, 3.511, 11.828], [7.399, 4.626, 5.557], [4.439, 8.884, 5.619], [8.222, 4.952, 8.004], [5.248, 6.187, 5.523], [3.82, 1.083, 10.364], [1.017, 6.368, 7.999], [5.783, 4.693, 5.94], [9.318, 7.638, 8.627], [3.269, 7.292, 15.529], [8.595, 4.296, 15.956], [9.476, 3.028, 15.509], [1.05, 3.398, 11.128], [2.305, 2.311, 14.602], [8.778, 4.847, 6.458], [4.253, 1.409, 12.938], [7.301, 9.563, 6.997], [8.658, 9.953, 6.218], [8.665, 5.589, 15.005], [4.713, 7.424, 12.796], [10.303, 7.266, 7.383], [4.87, 2.194, 15.274], [10.142, 0.188, 8.313], [4.367, 7.405, 7.688], [7.045, 2.122, 9.818], [7.586, 9.566, 8.599], [0.325, 8.695, 6.729], [10.347, 1.604, 9.08], [0.586, 2.57, 6.454], [7.042, 3.647, 16.064], [6.732, 8.081, 6.594], [9.659, 9.693, 10.441], [4.306, 7.97, 10.222], [9.167, 9.746, 21.262], [5.667, 7.023, 21.462], [2.168, 8.498, 22.847], [7.686, 8.536, 19.068], [3.909, 2.102, 23.271], [0.414, 0.661, 21.741], [5.66, 4.494, 21.265], [0.414, 5.91, 21.748], [9.815, 1.966, 17.954], [5.67, 8.497, 22.852], [4.032, 5.726, 19.65], [2.056, 6.894, 18.53], [7.415, 0.659, 21.748], [10.397, 8.422, 19.122], [7.413, 2.099, 23.276], [5.816, 9.324, 15.07], [0.417, 9.793, 23.214], [2.165, 7.023, 21.459], [9.066, 4.804, 17.484], [6.497, 1.62, 16.5], [2.164, 1.774, 21.455], [4.033, 8.352, 19.415], [9.161, 3.246, 22.852], [2.003, 8.81, 19.201], [4.144, 0.521, 19.65], [3.74, 4.788, 14.345], [5.703, 9.645, 19.176], [7.593, 5.699, 19.644], [2.162, 3.245, 22.848], [7.42, 9.793, 23.224], [6.404, 1.59, 11.288], [5.651, 5.57, 17.608], [3.917, 7.353, 23.271], [7.959, 0.361, 17.226], [1.064, 5.007, 15.187], [5.688, 4.234, 19.176], [9.026, 10.102, 18.886], [2.246, 4.706, 19.097], [0.414, 2.098, 23.272], [3.915, 5.91, 21.746], [9.166, 7.024, 21.46], [1.328, 9.631, 15.756], [9.199, 3.821, 19.221], [9.164, 1.776, 21.459], [8.999, 6.914, 18.837], [7.365, 3.138, 19.167], [3.919, 9.796, 23.223], [0.418, 7.351, 23.276], [0.537, 0.458, 19.585], [9.461, 1.109, 15.857], [5.672, 9.744, 21.266], [5.665, 1.772, 21.462], [1.94, 6.65, 13.232], [9.168, 8.497, 22.849], [7.414, 5.909, 21.75], [10.567, 5.609, 19.566], [3.296, 10.486, 15.112], [3.914, 0.66, 21.745], [7.405, 4.542, 23.226], [2.171, 9.744, 21.262], [0.477, 7.775, 15.436], [5.661, 3.247, 22.851], [7.298, 0.428, 19.684], [8.1, 8.277, 14.647], [3.974, 6.861, 17.878], [9.156, 4.496, 21.268], [7.419, 7.349, 23.277], [2.162, 4.494, 21.265], [4.863, 4.314, 16.018], [0.407, 4.541, 23.222], [3.91, 4.544, 23.223], [3.697, 3.27, 19.447], [9.321, 7.165, 15.297], [6.696, 7.592, 15.948], [10.507, 10.158, 17.108], [7.304, 9.831, 14.112], [0.815, 3.18, 19.358], [5.385, 8.324, 17.307], [10.758, 0.278, 14.643], [2.755, 9.248, 17.323], [4.39, 9.602, 16.263], [3.871, 1.785, 18.437], [7.608, 0.917, 14.879], [2.207, 1.586, 17.78], [8.499, 7.371, 16.916], [3.234, 4.895, 17.235], [5.169, 2.862, 17.635], [5.081, 0.357, 17.381], [8.299, 9.965, 12.735], [5.673, 6.13, 15.126], [1.712, 6.563, 15.002], [4.213, 6.495, 14.116], [1.776, 3.972, 13.655]]}, "run_times": ["melt and quench of 2 cells with the learned potential PET-MAD, 64 runs (165 atoms): 2,051 to 6,573 s each on 4 vCPUs (AMD EPYC, Intel Xeon).", "r²SCAN relaxation, 127 runs (165 atoms): 98 to 1,062 s each on 16 vCPUs (AMD EPYC, Intel Xeon).", "HSE06 single point, 3 runs (165 atoms): 389 to 684 s each on 16 vCPUs (AMD EPYC)."]}